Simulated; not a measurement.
{"formula": "NaGd2OsO6", "space_group": "P2_1/c", "property": "Mössbauer parameters", "of": {"nucleus": "189Os"}, "method": {"name": "r²SCAN", "program": "dft", "known_error": "These runs use the DFT code's usual PAW data, as the ground state did."}, "notes": ["The parameters are for atoms at rest. Velocities are for the γ ray of 36.2 keV. The coupling is eQVzz, for the ground level's tabulated quadrupole moment Q of +860 mb (Stone, IAEA, INDC(NDS)-0833, 2021).", "The hyperfine field rests on the calculated magnetic order, leaves out its orbital and dipolar parts, which can be as large, and isn't given as a value. It has hardly been tested at this nucleus, and may be several times off.", "The isomer shift is against a source of ¹⁸⁹Ir, from the density at the nucleus by a straight line that is fitted to the measured shifts of 5 sites. So few sites, none of them in an alloy, make the known error itself unsure, and three of them are complex ions, which we calculated in salts of our own choice. We haven't compared this nucleus's calculated couplings with measured ones.", "Spin–orbit coupling is left out, which can move the gradients at and beside Gd and Os. In our tests it moved some heavy elements' by next to nothing, and Bi's in Bi₂Se₃ by over half.", "The gradients are those of the magnetic state, whose order, uneven filling of the orbitals or slight distortion can give a site a gradient or an asymmetry that the structure's symmetry forbids.", "The gradient at Os depends on how its open d shell is filled, which spin–orbit coupling, left out here, can change. In our tests on four salts of Fe with nearly degenerate d orbitals, the splittings were mostly 1.6 to 3 times too large.", "The remaining notes are on the crystal's structure and ground state.", "With spin–orbit coupling a gap in r²SCAN is usually too narrow, so it needn't be nearer the real one than the gap without.", "The magnetic orders were compared without spin–orbit coupling, which is strong on Os, and can change which is lowest.", "r²SCAN can choose the wrong magnetic order, or give one to a crystal that really has none."], "caution": "The crystal's structure or ground state is in some doubt; see the notes after the results.", "values": {"sites": {"Os": {"isomer_shift_mm_per_s": -0.17, "quadrupole_coupling_mm_per_s": 3.3, "Vzz_1e21_V_per_m2": 4.64, "asymmetry": 0.6, "Vzz_axis": "towards a neighbouring O", "contact_hyperfine_field_T": null}}}, "structure": {"cell": {"a": 5.435, "b": 5.848, "c": 9.478, "beta": 123.8}, "sites": [["Na", "2a", 0, 0, 0], ["Gd", "4e", 0.2206, 0.0732, 0.745], ["Os", "2d", 0.5, 0, 0.5], ["O", "4e", 0.1485, 0.1727, 0.4452], ["O", "4e", 0.2612, 0.7166, 0.4226], ["O", "4e", 0.4042, 0.0604, 0.2706]], "relaxed_in": "r²SCAN", "starting_structure": "a calculated one from the Open Quantum Materials Database"}, "ground_state": {"method": "r²SCAN", "program": "dft", "energy_above_hull_meV_per_atom": 0, "magnetic_order": "antiferromagnetic", "kind_of_order_is_decided_in_this_method": false}, "notes_on_the_results": {"notes": ["At Os the calculation gives a contact hyperfine field of size 104.2 T.", "By Löwdin's projections in the DFT code, Os's d orbitals hold 5.72 electrons, and dxy + dx²−y² − (dxz + dyz)/2 − dz² is 0.00, with z along the axis of Vzz. These counts move charge from anions to cations, so they compare only between sites with like neighbours, and to about 0.03 electron. A positive imbalance makes Vzz more positive, but uneven p orbitals, which aren't counted, often outweigh it.", "The remaining notes are on the crystal's structure and ground state.", "The ground state's band edges weren't searched for again with spin–orbit coupling, so its gap with that may be too wide.", "Without a U, the gap in r²SCAN of a compound with moments on an open d shell can be several times too narrow."]}, "run_times": {"this_property": ["r²SCAN single point with electric field gradients (40 atoms, 80 k-points, spin-polarised): 1.7 min on 16 vCPUs (Intel Xeon).", "r²SCAN single point (40 atoms, 80 k-points, spin-polarised): 2.3 min on 16 vCPUs (Intel Xeon).", "Together these used 64 vCPU-minutes."]}}